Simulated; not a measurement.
{"formula": "BaSm2Ti3O10", "space_group": "Cmcm", "property": "relaxed structure and formation energy", "method": {"name": "r²SCAN", "program": "our DFT code", "known_error": "On compounds of trivalent lanthanides with 4f in the core in our tests, it missed measured volumes by 1.5% and five formation enthalpies by 0.1 eV per atom on average. Its competing phases and elements may have used any of our builds. Put on one zero, their energies agreed within 0.13 meV per atom in nine of ten, but about one magnetic run in fifty ended in another state."}, "notes": ["A learned potential took the relaxation's first steps, and DFT finished it. No distortion of lower symmetry was looked for, except any that an order of spins or orbitals brings, so the crystal may be unstable against one.", "The hull is built from a list of measured and predicted phases of these elements, in the same method. Most of those were relaxed by a learned potential and then loosely by DFT, which in a few left the potential's cell as it was.", "A label such as Sm1 counts that element's sites, in the structure's order.", "Our list of phases has no other structure of this formula, so none was compared.", "Sm is calculated as trivalent, with its 4f electrons held in the core, so their moment and levels are left out. Its PAW file is pslibrary's, regenerated with an added f projector that was set by agreement with VASP.", "Holding 4f in the core leaves false steps in formation energy from one lanthanide to the next. In our tests against measurement, and relative to La₂O₃, the sesquioxides in plain r²SCAN are bound too weakly by 0.4 eV for each Pr, 0.25 for Nd and 0.1 for Sm, and too strongly by up to 0.1 for Tb to Er and 0.2 for Tm. Gd's and Lu's, with 4f in the valence, are 0.15 and 0.2 too weak on that scale. The steps are smaller in alloys. The energy above the hull mostly cancels these steps. A frozen 4f shell overstates the lanthanides' contraction. In our r²SCAN tests against measured cells, insulators' volumes were typically 2% too large with Pr or Nd and 1 to 2% too small with Dy to Tm, against 0.5% too large with Y, La or Lu. Sm's empty 4f level may really lie below the conduction band, and narrow the gap.", "The gap in r²SCAN is usually too narrow, unless a real 4f level lies inside it."], "structure": {"cell": {"a": 3.88, "b": 28.057, "c": 7.603}, "sites": [["Ba", "4c", 0, 0.2565, 0.25], ["Sm", "4c", 0, 0.4273, 0.25], ["Sm", "4c", 0, 0.5805, 0.25], ["Ti", "4a", 0, 0, 0], ["Ti", "8f", 0, 0.1454, 0.5053], ["O", "4b", 0, 0.5, 0], ["O", "4c", 0, 0.1472, 0.25], ["O", "4c", 0, 0.8787, 0.25], ["O", "4c", 0, 0.9812, 0.25], ["O", "8f", 0, 0.0664, 0.0599], ["O", "8f", 0, 0.2068, 0.5481], ["O", "8f", 0, 0.3705, 0.008]], "relaxed_in": "r²SCAN", "before_relaxation": {"source": "a calculated one from the Materials Project", "space_group": "Cmcm", "cell": {"a": 3.905, "b": 28.56, "c": 7.659}, "sites": [["Ba", "4c", 0, 0.2588, 0.25], ["Sm", "4c", 0, 0.4276, 0.25], ["Sm", "4c", 0, 0.5795, 0.25], ["Ti", "4a", 0, 0, 0], ["Ti", "8f", 0, 0.1444, 0.5039], ["O", "4b", 0, 0.5, 0], ["O", "4c", 0, 0.1451, 0.25], ["O", "4c", 0, 0.8791, 0.25], ["O", "4c", 0, 0.981, 0.25], ["O", "8f", 0, 0.0657, 0.06], ["O", "8f", 0, 0.2055, 0.5441], ["O", "8f", 0, 0.3719, 0.0073]]}}, "values": {"formation_energy_eV_per_atom": -3.543, "energy_above_hull_meV_per_atom": 18, "band_gap_eV": 2.43, "gap_is_direct": false, "least_direct_gap_eV": 2.52, "density_g_per_cm3": 5.95, "volume_Å3_per_atom": 12.93, "magnetic_order_without_4f_moments": "none", "dimensions_of_bonding": 3, "is_polar": false, "nearest_neighbours_Å": {"Ti–O": 1.75, "Sm–O": 2.37, "Ba–O": 2.66}, "neighbours": {"Ba": "7 O (2 at 2.66, 4 at 2.68 and 1 at 3.06 Å) [2 more O at 3.69 Å]", "Sm1": "8 O (6 at 2.37 to 2.46 and 2 at 2.79 Å) [4 more O at 3.06 Å]", "Sm2": "10 O at 2.40 to 2.95 Å [2 more O at 3.40 Å]", "Ti1": "6 O (2 at 1.92, 2 at 1.94 and 2 at 1.97 Å) [TiO₆ octahedron]", "Ti2": "6 O (5 at 1.75 to 1.99 and 1 at 2.27 Å) [TiO₆ octahedron, uneven bonds, angles 77 to 103°]", "O1": "2 Ti at 1.94 Å (180° apart) and 4 Sm (2 at 2.79 and 2 at 2.95 Å)", "O2": "2 Ti at 1.94 Å (177° apart), 2 Sm at 2.70 Å and 1 Ba at 3.06 Å", "O3, O4 and O7": "2 Ti at 1.97 to 1.99 Å (140 to 154° apart) and 2 Sm at 2.37 to 2.46 Å", "O5": "2 Ti at 1.92 and 2.27 Å and 2 Sm at 2.45 Å", "O6": "1 Ti at 1.75 Å and 3 Ba (1 at 2.66 and 2 at 2.68 Å)"}, "shortest_distances_of_other_pairs_Å": {"Sm–Ti": 3.29, "Ba–Ti": 3.67, "Ti–Ti": 3.72, "Sm–Sm": 3.81, "Ba–Ba": 3.88}, "lowest_mixture_of_other_formulas": [{"formula": "Sm2Ti2O7", "space_group": "P2_1", "share_of_atoms": 0.688, "formation_energy_eV_per_atom": -3.631, "structure_is_by_analogy": true}, {"formula": "BaTiO3", "space_group": "R3m", "share_of_atoms": 0.312, "formation_energy_eV_per_atom": -3.408, "structure_is_from": "the Materials Project"}], "energy_above_that_mixture_meV_per_atom": 18}, "notes_on_the_results": {"notes": ["Through its 7 O, Ba shares edges with 6 Ba and 2 Ti, and corners with 2 Sm and 4 Ti. Through its 8 O, Sm1 shares edges with 5 Sm and 8 Ti, and corners with 2 Sm. Through its 10 O, Sm2 shares faces with 2 Sm and 4 Ti, edges with 3 Sm and 4 Ti, and corners with 2 Ba and 2 Sm. Through its 6 O, Ti1 shares edges with 8 Sm, and corners with 6 Ti (Ti–O–Ti 149 to 180°). Through its 6 O, Ti2 shares faces with 2 Sm, edges with 1 Ba and 2 Sm, and corners with 2 Ba and 5 Ti (Ti–O–Ti 140 to 177°).", "The formation energy is relative to bcc Ba, rhombohedral Sm, ω-Ti (lower in r²SCAN than its usual form) and O₂ molecules.", "The relaxed crystal is itself among the listed phases, one from the Materials Project, and the Materials Project or the COD lists a sample in its space group.", "No moments survive from a start with parallel spins.", "The band gap is indirect, from the zone-boundary point k = (0.5, 0.5, 0) to Γ. The least direct gap lies at Γ. Here k is in the reciprocal axes of the conventional cell."]}, "run_times": {"relaxation_and_ground_state": ["The learned potential PET-OMat, first guess at the structure, which DFT may not use (32 atoms): 12 s on 4 vCPUs (Intel Xeon).", "Our DFT code, r²SCAN single point, 2 runs (32 atoms): 17 s (36 k-points, spin-polarised) and 26 s (120 k-points) on 16 vCPUs (AMD EPYC).", "Our DFT code, r²SCAN relaxation (32 atoms, 36 k-points, 8 steps): 19 s on 16 vCPUs (AMD EPYC).", "Our DFT code, r²SCAN single point with band energies, 2 runs (32 atoms, 36 k-points): 16 s (bands at 15 k-points) and 25 s (bands at 51 k-points) on 16 vCPUs.", "Together these used 28 vCPU-minutes."]}}